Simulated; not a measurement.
{"formula": "AlAs", "space_group": "F-43m", "property": "sound speeds, the Debye temperature, and rough estimates of the thermal conductivity", "method": {"name": "Christoffel's equation for sound, starting from the crystal as relaxed in optB86b-vdW", "program": "VASP 6.6.1", "run_in": "optB86b-vdW", "by_quantity": ["Debye temperature, longitudinal speed of sound, transverse speed of sound: optB86b-vdW, from the elastic constants"], "in_general": "The elastic constants, from strained cells in the ground state's own method, give the speeds and the Debye temperature. Cahill's model gives the conductivity of a glass, and Slack's formula a rough one for the crystal, with no scattering calculated and the anharmonicity guessed from Poisson's ratio. In our test on 51 measured crystals, with r²SCAN's elastic constants, Slack's was typically off by a factor of 2.6, either way. The ground state's own program gives the stresses. Our own scripts fit the elastic constants to them, and apply the published formulas."}, "structure": {"cell": {"a": 5.697}, "sites": [["Al", "4a", 0, 0, 0], ["As", "4c", 0.25, 0.25, 0.25]], "relaxed_in": "optB86b-vdW", "starting_structure": "a measured one from the Crystallography Open Database"}, "values": {"longitudinal_sound_speed_of_a_polycrystal_in_km/s": 5.83, "shear_sound_speed_of_a_polycrystal_in_km/s": 3.34, "Debye_mean_of_the_sound_speeds_in_km/s": 3.68, "highest_sound_speed_in_any_direction_in_km/s": 6.21, "lowest_sound_speed_in_any_direction_in_km/s": 2.73, "acoustic_impedance_of_a_polycrystal_in_MRayl": 21.4, "Debye_temperature_from_the_elastic_constants_in_K": 384, "least_lattice_thermal_conductivity_at_300_K_by_Cahill's_model_in_W/(m_K)": 0.77, "lattice_thermal_conductivity_at_300_K_by_Slack's_formula_in_W/(m_K)": 23.5}, "notes_on_the_results": {"notes": ["Sound, from the elastic constants by VASP's optB86b-vdW: in a polycrystal 5.83 km/s lengthwise and 3.34 in shear, from a bulk modulus of 70.2 GPa, a shear modulus of 40.8 GPa and a density of 3.66 g/cm³. Its acoustic impedance is 21.4 MRayl.", "The three waves' speeds in km/s are 5.40, 3.81 and 3.81 along a. Over all directions they range from 2.73 to 6.21.", "Debye temperature: 384 K, from a mean speed of 3.68 km/s, which is over the single crystal's directions and weights the slowest waves most.", "Cahill's model gives 0.77 W/(m K) at 300 K for the conductivity that its lattice would have as a glass, which is roughly the least that it could have.", "Slack's formula gives 23 W/(m K) at 300 K, for 2 atoms in the primitive cell and a Grüneisen parameter of 1.53, which is only guessed from Poisson's ratio, 0.26. No scattering of phonons was calculated."]}, "run_times": {"this_calculation": ["The learned potential PET-OMat, finite-difference Hessian to precondition DFT's relaxation, 2 runs (2 atoms): 9 s each on 4 vCPUs (AMD EPYC).", "VASP, optB86b-vdW relaxation in a fixed cell for the elastic constants, 2 runs (2 atoms, 7×7×7 k-mesh, 2 steps): 26 to 30 s each on 16 vCPUs (AMD EPYC).", "Together these used 16 vCPU-minutes."]}}